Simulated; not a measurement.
{"film": "amorphous In–Ga oxide (In:Ga = 1:2)", "defect": "none", "method": "Plane-wave PAW DFT in VASP 6.6.1, with the potentials In_d, Ga_d_GW, Zn, O and H, at 450 eV, in a periodic amorphous cell of about 72 metal atoms, made self-consistent at the one k-point (¼, ¼, ¼). Each run begins with a rough one in PBEsol, which in a charged cell gives a BRMIX warning, as it starts from neutral atoms. Every run is a single point at a structure that r²SCAN relaxed in our DFT code, in a cell that a learned potential had quenched. r²SCAN and LAK are meta-GGAs, and HSE06 is a screened hybrid. A quadrupole coupling, as NMR sees it, is C_Q = eQV_zz/h, where V_zz is the largest principal value in size of the electric field gradient at the nucleus, with the atoms at rest and no spin. η is that tensor's asymmetry, from 0 to 1, and near 1 the sign of C_Q means little. Q is 2.85783 for ²H, −25.58 for ¹⁷O, 772 for ¹¹⁵In, 107 for ⁷¹Ga and 122 for ⁶⁷Zn, in mb (Pyykkö, Mol. Phys. 116, 1328, 2018), the last good to 8%. The cores are frozen, so their polarisation is left out. Semicore r²SCAN frees the s and p shells under the metals' d shells, with their _sv_GW potentials at 520 eV. In, Ga and Zn count as bonded to O within 2.65, 2.35 and 2.5 Å, and to H within 2.45, 2.2 and 2.25, and H to O within 1.3.", "film's_making": "The film is modelled by 8 cubic, periodic and stoichiometric cells of 180 atoms, with no surface and no hydrogen of their own. A learned potential cooled each from a melt, at 10 K/ps from 1,900 to 700 K, at no pressure. r²SCAN relaxed the cells to zero pressure, though a cube keeps a shear stress of about 1 GPa, and aged them: it put a vacancy (neutral, and +2) or a proton at each O, or a hydride beside each metal atom, relaxed, undid that and relaxed again, and kept any form that was over 0.04 eV lower with no O–O or metal–metal bond. A wider search can still find lower ones. A sputtered or ALD film isn't made so, and its structure may differ.", "known_errors": "Against PySCF's r²SCAN with all electrons in 11 small molecules, the gradients at In, Ga and Zn were on average 10 to 12% too small with the usual potentials, and 2 to 4% with semicore ones, which free the next s and p shells. With either they were about 4% too small at O, and 3% too large at H. In four cells of amorphous InGaZnO₄, semicore potentials raised In's by 10%, Ga's by 9% and Zn's by 4%. No value here is corrected for that. In five defects' cells with the usual potentials, a cutoff of 600 eV or four k-points moved an element's in r²SCAN by under 1% on average. No larger cell was tried, and no second code has repeated a film.", "lab_check": "Against seven measured couplings of Zn, Ga and O in crystalline oxides and hydroxides, r²SCAN's median miss was 20%, which misses our bar of 15%, LAK's 20% and HSE06's 18%. r²SCAN's were 20 to 26% too small at three Ga, 43% at the one Zn, and up to 17% too large at three O. With semicore potentials, which we tried afterwards, its median miss was 18%. We found none at In or H, or in a film.", "series": "Quadrupole couplings: perfect cells of amorphous In–Ga oxide (In:Ga = 1:2)", "cell": {"name": "cell 1", "atoms": "In24 Ga48 O108", "side_Å": 13.02, "film's_density_g/cm³": 5.82}, "¹¹⁵In": {"columns": "the atom (and its neighbours), its shortest and longest bonds in Å, C_Q in MHz in r²SCAN, LAK, HSE06 and semicore r²SCAN, and η in r²SCAN", "rows": ["0 (5 O) 2.05 2.26 275 271 290 308 0.22", "1 (5 O) 2.06 2.34 -171 -169 -180 -193 0.43", "2 (5 O) 2.05 2.28 -208 -203 -221 -233 0.74", "3 (5 O) 2.10 2.20 148 146 156 162 0.67", "4 (7 O) 2.05 2.56 -156 -156 -163 160 0.92", "5 (5 O) 2.06 2.23 267 263 279 295 0.52", "6 (4 O) 2.05 2.12 -239 -237 -254 -259 0.85", "7 (6 O) 2.07 2.39 239 236 251 252 0.72", "8 (6 O) 2.07 2.53 244 241 255 266 0.75", "9 (6 O) 2.05 2.41 -328 -325 -347 -347 0.25", "10 (5 O) 2.07 2.18 -244 -242 -257 -266 0.79", "11 (6 O) 2.01 2.55 -238 -236 -254 -265 0.86", "12 (6 O) 2.13 2.28 99 98 104 95 0.82", "13 (5 O) 2.02 2.18 172 170 179 186 0.72", "14 (6 O) 2.09 2.49 -283 -282 -300 -303 0.51", "15 (4 O) 2.02 2.13 262 258 275 297 0.92", "16 (5 O) 2.09 2.18 211 208 221 221 0.86", "17 (6 O) 2.12 2.28 156 154 165 180 0.50", "18 (6 O) 2.02 2.36 -328 -326 -344 -337 0.63", "19 (6 O) 2.13 2.31 155 153 163 -179 0.98", "20 (6 O) 2.08 2.36 -222 -219 -234 -235 0.92", "21 (6 O) 2.09 2.24 169 167 179 187 0.81", "22 (5 O) 2.03 2.29 356 352 372 398 0.40", "23 (5 O) 2.04 2.24 379 375 398 405 0.74"], "mean_size_of_C_Q_MHz": {"all": {"r²SCAN": 231, "LAK": 229, "HSE06": 243, "semicore r²SCAN": 251}, "the 10 with 5 O": {"r²SCAN": 243, "LAK": 240, "HSE06": 255, "semicore r²SCAN": 267}, "the 11 with 6 O": {"r²SCAN": 224, "LAK": 222, "HSE06": 236, "semicore r²SCAN": 241}}}, "⁷¹Ga": {"columns": "the atom (and its neighbours), its shortest and longest bonds in Å, C_Q in MHz in r²SCAN, LAK, HSE06 and semicore r²SCAN, and η in r²SCAN", "rows": ["24 (5 O) 1.84 2.10 -13.6 -13.8 -14.3 -15.2 0.58", "25 (5 O) 1.83 2.00 -17.6 -17.8 -18.4 -19.2 0.55", "26 (5 O) 1.91 2.11 13.4 13.4 13.8 15.0 0.57", "27 (5 O) 1.83 2.12 -11.8 -11.8 -12.2 -13.3 0.64", "28 (4 O) 1.82 1.87 17.5 17.5 18.0 19.0 0.50", "29 (5 O) 1.87 2.10 -23.1 -23.3 -24.0 -24.4 0.15", "30 (5 O) 1.87 2.07 17.6 17.7 18.3 19.1 0.48", "31 (4 O) 1.81 1.90 -15.9 -15.8 -16.4 17.2 0.98", "32 (5 O) 1.80 2.17 -27.7 -28.1 -28.7 -30.1 0.45", "33 (4 O) 1.84 1.89 -18.9 -19.0 -19.6 -20.7 0.76", "34 (5 O) 1.89 2.03 9.8 9.7 10.0 11.2 0.83", "35 (4 O) 1.83 1.89 15.9 15.9 16.3 16.9 0.46", "36 (4 O) 1.84 1.87 -19.1 -19.2 -20.0 -20.8 0.75", "37 (5 O) 1.87 2.11 14.0 14.2 14.2 15.0 0.38", "38 (5 O) 1.86 2.06 -21.7 -21.8 -22.6 -23.6 0.48", "39 (5 O) 1.82 2.03 -35.6 -35.9 -37.0 -38.5 0.61", "40 (4 O) 1.81 1.88 -11.4 -11.4 -11.9 -12.5 0.78", "41 (4 O) 1.81 1.90 15.7 15.7 16.0 17.7 0.59", "42 (4 O) 1.85 1.86 -13.6 -13.6 -14.2 -15.0 0.94", "43 (4 O) 1.81 1.88 -12.7 -12.6 -13.3 -13.2 0.59", "44 (6 O) 1.86 2.24 -26.7 -27.0 -27.6 -28.6 0.55", "45 (4 O) 1.83 1.89 21.2 21.4 22.1 22.8 0.38", "46 (4 O) 1.82 1.84 -12.7 -12.7 -13.1 -14.2 0.16", "47 (5 O) 1.81 2.07 -11.8 -11.9 -12.3 -12.2 0.28", "48 (5 O) 1.89 1.99 19.9 20.2 20.6 21.3 0.38", "49 (5 O) 1.89 1.95 17.0 17.1 17.3 18.4 0.53", "50 (4 O) 1.81 1.89 -15.6 -15.6 -16.4 -16.7 0.29", "51 (5 O) 1.86 2.02 14.9 14.9 15.5 16.2 0.85", "52 (4 O) 1.81 1.86 11.4 11.5 11.7 12.2 0.29", "53 (5 O) 1.85 2.00 -17.1 -17.1 -17.7 -18.6 0.55", "54 (5 O) 1.85 2.02 10.5 10.5 10.8 11.5 0.98", "55 (5 O) 1.84 2.27 15.8 16.1 16.5 17.1 0.61", "56 (5 O) 1.86 2.06 -16.2 -16.4 -16.8 -17.7 0.63", "57 (4 O) 1.80 1.86 19.8 19.6 20.2 21.6 0.70", "58 (4 O) 1.82 1.85 20.0 19.8 20.4 21.8 0.42", "59 (5 O) 1.88 2.07 23.8 23.8 24.4 25.9 0.28", "60 (5 O) 1.84 2.13 -16.4 -16.5 -17.1 -17.2 0.44", "61 (6 O) 1.92 2.14 -14.0 -14.3 -14.6 -14.6 0.50", "62 (5 O) 1.83 2.19 13.8 14.2 14.3 14.6 0.46", "63 (5 O) 1.89 2.06 -20.5 -20.8 -21.2 -22.2 0.14", "64 (5 O) 1.85 2.16 -14.6 -14.8 -15.3 -15.7 0.90", "65 (4 O) 1.85 1.91 14.6 14.7 15.3 15.8 0.61", "66 (5 O) 1.89 2.00 20.1 20.3 20.4 22.1 0.17", "67 (4 O) 1.82 1.89 -17.1 -17.2 -17.9 18.9 0.97", "68 (4 O) 1.84 1.88 -16.0 -16.1 -16.7 -18.0 0.82", "69 (6 O) 1.86 2.20 29.0 29.4 29.8 30.9 0.13", "70 (5 O) 1.82 2.29 14.4 14.5 14.8 15.7 0.48", "71 (5 O) 1.89 2.02 17.1 17.1 17.4 18.5 0.80"], "mean_size_of_C_Q_MHz": {"all": {"r²SCAN": 17.3, "LAK": 17.4, "HSE06": 17.9, "semicore r²SCAN": 18.7}, "the 18 with 4 O": {"r²SCAN": 16.1, "LAK": 16.1, "HSE06": 16.6, "semicore r²SCAN": 17.5}, "the 27 with 5 O": {"r²SCAN": 17.4, "LAK": 17.5, "HSE06": 18.0, "semicore r²SCAN": 18.9}, "the 3 with 6 O": {"r²SCAN": 23.3, "LAK": 23.6, "HSE06": 24.0, "semicore r²SCAN": 24.7}}}, "¹⁷O": {"columns": "the atom (and its neighbours), its shortest and longest bonds in Å, C_Q in MHz in r²SCAN, LAK, HSE06 and semicore r²SCAN, and η in r²SCAN", "rows": ["72 (Ga3) 1.83 2.02 5.18 4.90 5.34 5.19 0.35", "73 (Ga3) 1.85 1.94 6.45 6.11 6.64 6.46 0.33", "74 (Ga3) 1.84 1.95 6.61 6.25 6.77 6.63 0.63", "75 (InGa2) 1.92 2.09 3.76 3.54 3.89 3.77 0.59", "76 (InGa3) 1.91 2.36 4.83 4.69 4.86 4.83 0.30", "77 (InGa2) 1.85 2.07 6.53 6.12 6.74 6.53 0.28", "78 (Ga3) 1.84 2.07 -5.77 -5.49 -5.96 -5.80 0.82", "79 (InGa2) 1.85 2.18 4.94 4.55 5.19 4.94 0.61", "80 (In3Ga) 1.82 2.49 -1.51 -1.43 -1.55 -1.52 0.41", "81 (In2Ga) 1.86 2.11 4.83 4.41 5.13 4.83 0.47", "82 (Ga3) 1.82 1.96 4.76 4.37 5.00 4.78 0.16", "83 (In2Ga) 1.89 2.20 5.37 4.94 5.66 5.39 0.69", "84 (In2Ga2) 2.07 2.14 1.72 1.56 -1.89 1.71 0.98", "85 (In2Ga) 1.81 2.20 6.50 6.04 6.73 6.50 0.57", "86 (In2Ga2) 1.87 2.28 2.50 2.40 2.54 2.50 0.70", "87 (InGa3) 1.86 2.28 -3.76 -3.58 -3.92 -3.77 0.61", "88 (In2Ga) 1.95 2.27 5.22 4.88 5.46 5.23 0.56", "89 (In2Ga2) 2.02 2.33 2.55 2.46 -2.59 2.52 0.95", "90 (In2Ga2) 2.05 2.17 -2.39 -2.33 -2.44 -2.38 0.70", "91 (In2Ga2) 1.86 2.20 -2.68 -2.58 -2.75 -2.69 0.54", "92 (InGa2) 1.82 2.28 5.24 4.94 5.42 5.25 0.57", "93 (InGa2) 1.81 2.13 4.56 4.15 4.83 4.58 0.48", "94 (In2Ga) 1.81 2.10 5.00 4.57 5.28 5.00 0.32", "95 (In2Ga) 2.01 2.11 5.15 4.86 5.35 5.14 0.13", "96 (InGa3) 1.86 2.16 2.63 2.48 2.74 2.64 0.69", "97 (InGa2) 1.86 2.10 6.27 5.93 6.46 6.28 0.25", "98 (In2Ga2) 1.90 2.23 -2.90 -2.75 -2.99 -2.90 0.79", "99 (InGa2) 1.81 2.13 4.48 4.08 4.72 4.47 0.32", "100 (In2Ga) 1.86 2.19 4.16 3.90 4.34 4.17 0.43", "101 (Ga3) 1.86 1.89 3.61 3.39 3.75 3.62 0.26", "102 (InGa2) 1.85 2.17 6.17 5.75 6.42 6.18 0.06", "103 (In2Ga2) 1.86 2.56 3.68 3.57 3.78 3.68 0.63", "104 (In2Ga2) 1.88 2.39 -2.74 -2.63 -2.80 -2.74 0.39", "105 (InGa2) 1.81 2.12 5.47 5.00 5.75 5.48 0.21", "106 (In2Ga2) 1.83 2.27 -1.61 -1.52 -1.66 -1.62 0.80", "107 (In2Ga2) 1.96 2.18 -3.30 -3.27 -3.29 -3.30 0.57", "108 (InGa2) 1.82 2.18 4.43 4.14 4.62 4.45 0.59", "109 (Ga3) 1.88 1.96 6.12 5.81 6.32 6.14 0.36", "110 (In2Ga) 1.91 2.23 4.94 4.63 5.16 4.94 0.40", "111 (InGa3) 1.87 2.29 -2.91 -2.72 -3.03 -2.92 0.48", "112 (InGa2) 1.83 2.09 5.49 5.10 5.70 5.51 0.10", "113 (In2Ga2) 1.92 2.29 2.77 2.74 2.77 2.76 0.36", "114 (InGa2) 1.81 2.05 5.48 5.08 5.72 5.50 0.43", "115 (In2Ga) 1.85 2.14 4.20 3.89 4.42 4.20 0.18", "116 (In2Ga2) 1.86 2.33 3.07 2.94 3.10 3.07 0.59", "117 (InGa3) 1.89 2.55 1.77 1.63 1.86 1.77 0.79", "118 (In2Ga) 1.93 2.15 -2.98 -2.77 -3.16 -2.98 0.52", "119 (Ga3) 1.84 1.98 3.96 3.67 4.12 3.96 0.80", "120 (InGa2) 1.84 2.17 -5.67 -5.45 -5.82 -5.69 0.72", "121 (In2Ga2) 1.97 2.28 1.50 1.43 1.60 1.50 0.14", "122 (In2Ga) 1.89 2.15 4.90 4.50 5.18 4.91 0.76", "123 (InGa2) 1.84 2.10 4.34 4.16 4.47 4.35 0.84", "124 (InGa2) 1.81 2.28 6.06 5.69 6.27 6.08 0.42", "125 (In2Ga) 2.02 2.07 5.34 4.87 5.63 5.34 0.41", "126 (In2Ga) 1.87 2.16 5.69 5.25 5.98 5.69 0.34", "127 (Ga3) 1.88 1.89 6.38 6.03 6.57 6.40 0.27", "128 (Ga3) 1.86 1.96 4.98 4.61 5.22 5.00 0.67", "129 (InGa3) 1.95 2.15 -1.60 -1.56 -1.62 -1.60 0.77", "130 (InGa2) 1.90 2.06 5.35 4.97 5.56 5.36 0.30", "131 (Ga3) 1.85 1.96 3.98 3.77 4.11 4.00 0.35", "132 (InGa2) 1.85 2.12 4.49 4.19 4.69 4.50 0.18", "133 (InGa2) 1.86 2.16 5.33 4.89 5.57 5.33 0.58", "134 (InGa2) 1.85 2.07 4.59 4.26 4.83 4.60 0.20", "135 (InGa3) 1.96 2.24 3.67 3.52 3.77 3.67 0.54", "136 (In2Ga) 1.87 2.05 5.22 4.84 5.48 5.24 0.62", "137 (Ga3) 1.84 2.03 6.11 5.76 6.29 6.12 0.32", "138 (InGa2) 1.84 2.15 4.97 4.70 5.16 4.98 0.84", "139 (Ga3) 1.82 2.03 5.20 4.90 5.35 5.21 0.84", "140 (In2Ga2) 1.89 2.24 3.10 2.94 3.18 3.11 0.46", "141 (InGa2) 1.85 2.28 4.37 4.15 4.52 4.38 0.67", "142 (In2Ga) 1.94 2.13 5.14 4.77 5.41 5.14 0.73", "143 (In2Ga2) 1.86 2.36 -1.88 -1.83 -1.90 -1.88 0.28", "144 (Ga3) 1.82 1.91 5.67 5.35 5.86 5.69 0.26", "145 (Ga3) 1.86 1.92 4.92 4.58 5.15 4.94 0.65", "146 (In3Ga) 1.94 2.36 -2.81 2.71 -2.93 -2.81 0.98", "147 (Ga3) 1.84 1.88 6.04 5.67 6.25 6.07 0.22", "148 (InGa2) 1.82 2.12 5.10 4.76 5.30 5.12 0.20", "149 (InGa2) 1.86 2.17 -4.42 -4.23 -4.56 -4.45 0.64", "150 (In3Ga) 2.10 2.23 -1.73 -1.59 -1.80 -1.71 0.46", "151 (InGa2) 1.88 2.06 4.15 3.94 4.30 4.15 0.72", "152 (InGa2) 1.81 2.15 5.39 5.03 5.60 5.40 0.64", "153 (In3Ga) 1.97 2.41 1.29 1.15 1.40 1.30 0.47", "154 (InGa2) 1.83 2.11 4.85 4.55 5.06 4.85 0.09", "155 (InGa2) 1.80 2.09 5.75 5.37 5.95 5.75 0.24", "156 (Ga3) 1.88 1.94 6.46 6.09 6.66 6.47 0.22", "157 (InGa3) 1.87 2.53 4.08 3.82 4.24 4.09 0.50", "158 (InGa2) 1.85 2.16 5.97 5.57 6.19 5.98 0.23", "159 (In2Ga2) 1.96 2.26 1.18 1.16 1.16 1.19 0.65", "160 (Ga3) 1.86 1.95 4.34 4.10 4.51 4.35 0.74", "161 (In2Ga2) 2.00 2.20 -1.79 -1.59 -1.96 -1.77 0.67", "162 (Ga4) 1.89 2.29 2.99 2.77 3.14 3.00 0.60", "163 (InGa2) 1.87 2.06 4.49 4.24 4.67 4.50 0.65", "164 (InGa2) 1.84 2.07 5.57 5.27 5.72 5.57 0.38", "165 (InGa2) 1.84 2.17 4.37 4.11 4.55 4.38 0.79", "166 (In2Ga) 1.86 2.17 4.88 4.53 5.13 4.89 0.87", "167 (In2Ga) 1.82 2.11 5.00 4.61 5.26 4.99 0.20", "168 (InGa3) 1.88 2.34 -2.97 -2.83 -3.05 -2.98 0.79", "169 (Ga3) 1.82 1.89 4.96 4.64 5.14 4.98 0.37", "170 (InGa2) 1.83 2.12 5.97 5.62 6.16 5.98 0.11", "171 (Ga3) 1.83 2.06 4.35 4.15 4.48 4.37 0.63", "172 (In2Ga2) 1.94 2.21 1.82 1.73 1.90 1.81 0.19", "173 (In2Ga) 1.80 2.15 4.61 4.20 4.88 4.61 0.82", "174 (InGa2) 1.87 2.16 2.90 2.72 3.00 2.90 0.50", "175 (Ga3) 1.83 1.95 4.33 4.07 4.50 4.35 0.66", "176 (InGa2) 1.85 2.23 -3.86 -3.64 -4.02 -3.87 0.29", "177 (In2Ga) 1.83 2.13 5.88 5.50 6.11 5.88 0.29", "178 (InGa2) 1.89 2.11 4.57 4.36 4.73 4.56 0.81", "179 (InGa2) 1.84 2.04 4.64 4.30 4.87 4.65 0.31"], "mean_size_of_C_Q_MHz": {"all": {"r²SCAN": 4.32, "LAK": 4.06, "HSE06": 4.49, "semicore r²SCAN": 4.33}, "the 76 with 3 metals": {"r²SCAN": 5.07, "LAK": 4.74, "HSE06": 5.27, "semicore r²SCAN": 5.08}, "the 32 with 4 metals": {"r²SCAN": 2.55, "LAK": 2.43, "HSE06": 2.63, "semicore r²SCAN": 2.55}}}, "run_times": ["r²SCAN ground state, with core levels and field gradients, in VASP (180 atoms): 533 s on 16 vCPUs (AMD EPYC).", "LAK ground state, with core levels and field gradients, in VASP (180 atoms): 874 s on 16 vCPUs (Intel Xeon).", "HSE06 ground state, with core levels and field gradients, in VASP (180 atoms): 2,691 s on 16 vCPUs (Intel Xeon).", "semicore r²SCAN ground state, with core levels and field gradients, in VASP (180 atoms): 2,465 s on 16 vCPUs (AMD EPYC)."]}